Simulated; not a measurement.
{"formula": "YScNiRu", "space_group": "F-43m", "property": "optical response and colour of a metal", "method": {"name": "r²SCAN", "program": "dft", "known_error": "In our tests on 21 metals, its reflectance near 633 nm missed the measured one by 4 percentage points in the median, but by 19 to 28 in copper, TiN and AuAl₂, and in an earlier test by 38 in VN."}, "notes": ["The spectrum is that of independent particles, without local fields or spin–orbit coupling. The free electrons' damping isn't calculated, but taken as 0.1 eV. The transitions between bands are smeared by 0.1 eV, and their lifetimes, which would smooth peaks and dips, are left out.", "A reflectance is a flat surface's at normal incidence, and the colour is that of its mirror reflection in daylight. They and ε are means over polarisations. The film is free-standing and has that mean ε, and the sunlight is AM1.5G. The sphere is far smaller than the wavelength, and a value for a range is a mean over photon energy. The dip is the lowest clear local minimum from 390 to 750 nm, and its place is only rough.", "These are the figures of the magnetic order that is given, and can change much with that order. The plasma energy and colour can be far off if the moments are false.", "The lowest plasmon is taken as the first energy at which ε₁ rises through zero with an ε₂ under 2, or under 5 if that zero is sharp. The strongest peak of energy loss can lie far higher. Over 8 eV ε₁ often grazes zero, so the plasmon can be many eV wide, and another zero could have counted. Its energy hasn't been tested against measurement."], "caution": "The crystal's structure or ground state is in some doubt; see the notes after the results.", "values": {"unscreened_plasma_energy_of_free_electrons_eV": 3.98, "lowest_plasmon_eV": 12.25, "interband_onset_eV": null, "reflectance_percent": {"450 nm": 41, "550 nm": 42, "633 nm": 50, "650 nm": 53}, "permittivity_at_633_nm": {"ε1": -2.9, "ε2": 12}, "dip_in_reflectance": {"wavelength_nm": 480, "reflectance_percent": 40}, "interband_ε2": {"0.5 eV": 89, "0.75 eV": 65, "1 eV": 47, "1.25 eV": 26, "1.5 eV": 16, "2 eV": 11, "3 eV": 13, "5 eV": 9.3}, "plasmonic_quality_−ε1/ε2_at_633_nm": 0.25, "colour_CIELAB": {"L*": 72, "a*": 6, "b*": 2, "C*": 6}, "sunlight_absorbed_by_an_opaque_piece_percent": 42, "daylight_through_a_10_nm_film_percent": 37, "absorption_of_a_small_sphere_in_water_um2_per_um3": {"400 to 700 nm": 18, "700 to 1350 nm": 5.9}, "mean_interband_ε2_from_800_to_2500_nm": 45}, "structure": {"cell": {"a": 6.566}, "sites": [["Y", "4a", 0, 0, 0], ["Sc", "4b", 0.5, 0.5, 0.5], ["Ni", "4c", 0.25, 0.25, 0.25], ["Ru", "4d", 0.75, 0.75, 0.75]], "relaxed_in": "r²SCAN", "starting_structure": "a calculated one from the Alexandria database"}, "ground_state": {"method": "r²SCAN", "program": "dft", "energy_above_hull_meV_per_atom": 54, "magnetic_order": "ferromagnetic"}, "notes_on_the_results": {"notes": ["The mean ε₁ first rises through zero at 2.15 eV, but with an ε₂ of 11 that is too damped to count as a plasmon. The lowest zero that is sharp, or has little loss, is the plasmon at 12.25 eV.", "Up to 8 eV, the mean ε₂ of the transitions between bands has a local peak of 15 at 4.0 eV. It is already over 1 at 0.3 eV, the lowest energy that is looked at, so no onset is given. A clear window, in which it stays under 1 just above the plasmon, is looked for only where the plasmon lies under 5 eV.", "The absorption of a small sphere of it in water has no strong, clear peak between 0.5 and 5 eV, but rises to 57 μm² per μm³ by 5 eV. The sphere's plasmon needs ε₁ near −3.5 and a small ε₂.", "The remaining notes are on the crystal's structure and ground state.", "DFT often gives a metal weak moments that the real one lacks, so this one's may not be real."]}, "run_times": {"this_property": ["r²SCAN single point with independent-particle optics (4 atoms, 14×14×14 k-mesh, 72 bands, k·p interpolation between the k-points, spin-polarised): 2.8 min on 4 vCPUs (Intel Xeon)."]}}